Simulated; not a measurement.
{"material": "amorphous Hf₀.₉B₀.₁O₁.₉₅ on monolayer MoS₂", "family": "amorphous insulators on monolayer channels", "design": {"channel": "MoS2", "host": "Hf", "guest": "B", "share": 0.1, "nitrogen": 0}, "what": "one cell of amorphous Hf₀.₉B₀.₁O₁.₉₅", "formula": "Hf31B4O68", "method": "Quenched from the melt with the learned potential PET-MAD, which also gave the vibrations, and relaxed with its cell in r²SCAN (our DFT code). The gap with vibrations is from one snapshot, so its difference from the gap at rest is noisy. A gap is at Γ. It passes over one filled level for every 20 anions, and up to as many empty ones that are spread over fewer than ten atoms. The optical permittivity is from r²SCAN in VASP.", "check_against_measurements": {"summary": "This method failed its check, against 20 barriers for holes by photoemission on MoS₂ and WS₂ of one or more layers. A change of insulator was 1.31 eV off (root mean square), where 0.5 was allowed and predicting no change gives 1.28. The values were 1.0 eV off, and the worst, one each of TiO₂ and ZnO, 2.5 eV. Three changes of channel on silica were 0.95 eV off, against 0.57. Six conduction edges by internal photoemission were from 0.4 eV too low to 1.4 eV too high. These figures are from before hydrogen was tethered to the anions in the melt. The channel's gap, which the barrier for electrons subtracts, is unchecked, as are the density, the permittivity and the bonds.", "properties": {}}, "caveats": ["By our own rule, a cell is partly crystallised if its cations' strongest Bragg peak is over half a perfect crystal's. Glassy ones have 0.15 to 0.4 of it, and some lie between.", "The hybrid's gaps of these glasses can miss those of real films by about 2 eV either way. Silica's is 9.9 eV against a measured 8.9 (Afanas'ev and Stesmans, 2000)."], "quench_ps": 13.8, "partly_crystallised": false, "density_g_cm3": 8.065, "optical_permittivity_zz": 3.775, "gap_ev": {"r2scan": 4.737, "hse06": 5.854, "dielectric_dependent_pbe0": 6.762, "dielectric_dependent_pbe0_with_vibrations": 6.436}, "cations": {"B": {"anions_around": 3.0, "median_bond_angstrom": 1.385}, "Hf": {"anions_around": 6.419, "median_bond_angstrom": 2.114}}, "largest_force_left_ev_angstrom": 0.023, "structure_from_learned_potential": {"lattice_angstrom": [[11.103, 0.0, 0.0], [0.0, 11.103, 0.0], [0.0, 0.0, 11.103]], "sites_fractional": [["O", 0.3795, 0.1322, 0.1008], ["O", 0.0747, 0.4241, 0.5174], ["O", 0.6359, 0.3927, 0.1579], ["O", 0.4907, 0.5606, 0.5823], ["Hf", 0.4115, 0.7884, 0.3131], ["Hf", 0.0824, 0.9181, 0.2001], ["O", 0.7655, 0.144, 0.3744], ["Hf", 0.1795, 0.2964, 0.4055], ["O", 0.7358, 0.6125, 0.1933], ["O", 0.7239, 0.9327, 0.2093], ["Hf", 0.6102, 0.035, 0.3482], ["O", 0.0263, 0.9366, 0.3607], ["Hf", 0.1259, 0.5865, 0.1844], ["O", 0.8387, 0.1316, 0.7381], ["O", 0.1009, 0.7972, 0.5495], ["Hf", 0.6083, 0.7047, 0.5306], ["Hf", 0.8725, 0.7775, 0.5869], ["Hf", 0.4576, 0.2959, 0.1573], ["O", 0.7334, 0.5378, 0.5921], ["Hf", 0.4821, 0.1119, 0.9066], ["O", 0.3137, 0.6658, 0.4232], ["Hf", 0.5966, 0.8607, 0.0906], ["O", 0.7125, 0.7756, 0.6548], ["B", 0.9819, 0.304, 0.1897], ["O", 0.6368, 0.0341, 0.5387], ["O", 0.8262, 0.4922, 0.9536], ["O", 0.6429, 0.1396, 0.8194], ["O", 0.2668, 0.8976, 0.2984], ["O", 0.541, 0.2634, 0.9918], ["O", 0.9453, 0.6118, 0.5124], ["Hf", 0.1805, 0.7402, 0.9447], ["O", 0.5766, 0.19, 0.2555], ["O", 0.2126, 0.9138, 0.9396], ["Hf", 0.5647, 0.5701, 0.1728], ["O", 0.7602, 0.3011, 0.5705], ["O", 0.4625, 0.7867, 0.6363], ["O", 0.3469, 0.6695, 0.8701], ["O", 0.7118, 0.7594, 0.0007], ["O", 0.2924, 0.136, 0.8806], ["O", 0.0401, 0.2911, 0.2954], ["Hf", 0.1357, 0.6067, 0.4654], ["Hf", 0.6139, 0.4117, 0.6056], ["Hf", 0.4094, 0.4911, 0.4073], ["B", 0.8443, 0.9045, 0.1776], ["O", 0.9233, 0.9831, 0.1314], ["O", 0.2351, 0.5807, 0.0422], ["O", 0.4349, 0.024, 0.7469], ["Hf", 0.3274, 0.0709, 0.2746], ["O", 0.1558, 0.7648, 0.1307], ["Hf", 0.0967, 0.9949, 0.5102], ["Hf", 0.2513, 0.9835, 0.777], ["O", 0.9715, 0.3696, 0.723], ["O", 0.603, 0.3995, 0.7826], ["O", 0.5346, 0.6311, 0.3529], ["O", 0.0512, 0.6828, 0.3252], ["O", 0.986, 0.1596, 0.5395], ["O", 0.0533, 0.3309, 0.0867], ["O", 0.2039, 0.791, 0.7441], ["Hf", 0.7277, 0.3098, 0.2985], ["Hf", 0.8554, 0.6576, 0.0375], ["O", 0.1835, 0.2368, 0.6649], ["O", 0.3016, 0.3967, 0.5176], ["O", 0.0539, 0.2053, 0.9008], ["B", 0.0984, 0.7769, 0.674], ["O", 0.1404, 0.4414, 0.8667], ["O", 0.0852, 0.0092, 0.7106], ["O", 0.8939, 0.9499, 0.5548], ["O", 0.53, 0.96, 0.9706], ["Hf", 0.3549, 0.6515, 0.6939], ["Hf", 0.4577, 0.9652, 0.5776], ["O", 0.3211, 0.2636, 0.2889], ["O", 0.991, 0.7514, 0.7236], ["O", 0.9553, 0.5519, 0.1616], ["O", 0.5342, 0.8519, 0.4332], ["O", 0.0086, 0.6916, 0.9561], ["O", 0.8883, 0.7868, 0.1898], ["Hf", 0.1838, 0.4111, 0.6861], ["O", 0.2767, 0.9655, 0.585], ["O", 0.8299, 0.4494, 0.3769], ["Hf", 0.8036, 0.1082, 0.5514], ["O", 0.5631, 0.3847, 0.4279], ["Hf", 0.8904, 0.4367, 0.554], ["O", 0.31, 0.3419, 0.0377], ["O", 0.5188, 0.5141, 0.9964], ["O", 0.4412, 0.0688, 0.4224], ["O", 0.3499, 0.4647, 0.7558], ["O", 0.1953, 0.4909, 0.3236], ["Hf", 0.2012, 0.1958, 0.0267], ["Hf", 0.8683, 0.631, 0.3218], ["Hf", 0.3442, 0.4889, 0.9355], ["Hf", 0.0243, 0.1767, 0.7215], ["O", 0.1955, 0.1156, 0.4118], ["B", 0.7571, 0.1774, 0.8217], ["O", 0.488, 0.9494, 0.2287], ["O", 0.8603, 0.2939, 0.1785], ["O", 0.1639, 0.0764, 0.1593], ["O", 0.1924, 0.5936, 0.639], ["O", 0.4229, 0.4679, 0.2268], ["Hf", 0.6618, 0.3918, 0.9462], ["O", 0.766, 0.7355, 0.4285], ["Hf", 0.9763, 0.3755, 0.9177], ["O", 0.7998, 0.2685, 0.898], ["O", 0.4759, 0.7323, 0.1461]]}, "structure_after_r2scan": {"lattice_angstrom": [[10.823, 0.096, 0.17], [0.096, 11.206, 0.081], [0.17, 0.081, 11.318]], "sites_fractional": [["O", 0.3815, 0.1343, 0.0978], ["O", 0.0773, 0.4239, 0.5203], ["O", 0.6324, 0.3925, 0.1467], ["O", 0.4824, 0.5633, 0.5734], ["Hf", 0.4101, 0.792, 0.32], ["Hf", 0.0923, 0.9187, 0.2089], ["O", 0.7628, 0.1601, 0.3773], ["Hf", 0.1807, 0.2988, 0.4059], ["O", 0.744, 0.5742, 0.2116], ["O", 0.7224, 0.9281, 0.2116], ["Hf", 0.6151, 0.0435, 0.3454], ["O", 0.0243, 0.9372, 0.365], ["Hf", 0.1425, 0.5903, 0.194], ["O", 0.8375, 0.1324, 0.733], ["O", 0.0989, 0.7981, 0.5538], ["Hf", 0.6074, 0.7018, 0.5265], ["Hf", 0.8717, 0.7849, 0.5805], ["Hf", 0.4579, 0.3028, 0.1489], ["O", 0.7217, 0.5374, 0.5852], ["Hf", 0.4861, 0.1101, 0.9025], ["O", 0.3099, 0.6717, 0.4221], ["Hf", 0.5891, 0.8653, 0.0994], ["O", 0.7072, 0.7752, 0.6477], ["B", 0.9869, 0.3084, 0.1878], ["O", 0.6395, 0.0344, 0.5324], ["O", 0.831, 0.4857, 0.9614], ["O", 0.6331, 0.1571, 0.7984], ["O", 0.2653, 0.9053, 0.3045], ["O", 0.5423, 0.2613, 0.9837], ["O", 0.9421, 0.6106, 0.5206], ["Hf", 0.1757, 0.7423, 0.9482], ["O", 0.5761, 0.1942, 0.2505], ["O", 0.2178, 0.9121, 0.9378], ["Hf", 0.5694, 0.5806, 0.1614], ["O", 0.7537, 0.3041, 0.5815], ["O", 0.4584, 0.7846, 0.6325], ["O", 0.3406, 0.6646, 0.8679], ["O", 0.6797, 0.7148, 0.0435], ["O", 0.2959, 0.1327, 0.8786], ["O", 0.0516, 0.305, 0.288], ["Hf", 0.133, 0.6081, 0.4722], ["Hf", 0.5998, 0.4138, 0.6085], ["Hf", 0.4097, 0.4959, 0.3994], ["B", 0.8443, 0.89, 0.1815], ["O", 0.9289, 0.9633, 0.1342], ["O", 0.2201, 0.5753, 0.0351], ["O", 0.4398, 0.0116, 0.7477], ["Hf", 0.3312, 0.0779, 0.2742], ["O", 0.1632, 0.7652, 0.1334], ["Hf", 0.0972, 0.9964, 0.5096], ["Hf", 0.2519, 0.9826, 0.7767], ["O", 0.9741, 0.368, 0.7241], ["O", 0.6094, 0.4182, 0.7822], ["O", 0.5363, 0.6351, 0.3462], ["O", 0.0514, 0.6813, 0.3301], ["O", 0.9893, 0.1656, 0.5393], ["O", 0.0542, 0.3186, 0.079], ["O", 0.1964, 0.7899, 0.7461], ["Hf", 0.7204, 0.3233, 0.2973], ["Hf", 0.8572, 0.6425, 0.0522], ["O", 0.1916, 0.2335, 0.6642], ["O", 0.3108, 0.392, 0.516], ["O", 0.0555, 0.1989, 0.8957], ["B", 0.091, 0.7791, 0.6774], ["O", 0.1459, 0.433, 0.8622], ["O", 0.0839, 0.0101, 0.7092], ["O", 0.8944, 0.9581, 0.5564], ["O", 0.5584, 0.9664, 0.9685], ["Hf", 0.3512, 0.6521, 0.6943], ["Hf", 0.4622, 0.9635, 0.5762], ["O", 0.325, 0.2666, 0.2866], ["O", 0.9785, 0.7541, 0.7229], ["O", 0.9731, 0.5496, 0.1649], ["O", 0.5355, 0.8529, 0.4325], ["O", 0.9975, 0.7046, 0.9595], ["O", 0.8746, 0.7695, 0.1935], ["Hf", 0.1915, 0.4063, 0.6805], ["O", 0.2779, 0.9678, 0.5847], ["O", 0.8413, 0.4413, 0.3876], ["Hf", 0.802, 0.1177, 0.5497], ["O", 0.5708, 0.3911, 0.4216], ["Hf", 0.8862, 0.4362, 0.5606], ["O", 0.3072, 0.3402, 0.0354], ["O", 0.5095, 0.51, 0.9957], ["O", 0.443, 0.0702, 0.4209], ["O", 0.3565, 0.4635, 0.7505], ["O", 0.207, 0.4941, 0.3347], ["Hf", 0.2028, 0.1917, 0.0259], ["Hf", 0.8693, 0.6209, 0.3294], ["Hf", 0.336, 0.4847, 0.9286], ["Hf", 0.0252, 0.1771, 0.7201], ["O", 0.1942, 0.119, 0.4087], ["B", 0.7527, 0.185, 0.8104], ["O", 0.4886, 0.9555, 0.2301], ["O", 0.8628, 0.3013, 0.1838], ["O", 0.1647, 0.0765, 0.1615], ["O", 0.1909, 0.591, 0.6397], ["O", 0.4241, 0.4763, 0.2214], ["Hf", 0.6599, 0.3944, 0.9436], ["O", 0.7693, 0.7362, 0.4269], ["Hf", 0.9785, 0.3675, 0.9155], ["O", 0.7966, 0.2668, 0.8902], ["O", 0.4611, 0.7402, 0.1533]]}, "run_times": ["r²SCAN and HSE06 on the channel in our DFT code, 2 runs (3 to 12 atoms): 8 to 30 s each on 16 vCPUs (AMD EPYC, Intel Xeon).", "melt, quench and vibrations of the glass with PET-MAD, 6 runs (103 atoms): 1,745 to 2,161 s each on 4 vCPUs (AMD EPYC).", "r²SCAN relaxation of the glass in our DFT code, 6 runs (103 atoms): 133 to 695 s each on 16 vCPUs (AMD EPYC, Intel Xeon).", "levels of the glass in our DFT code, once with HSE06 and twice with dielectric-dependent PBE0, 6 runs (103 atoms): 471 to 980 s each on 16 vCPUs (AMD EPYC).", "melt and quench of the film with PET-MAD, 16 runs (124 atoms): 748 to 2,413 s each on 4 vCPUs (AMD EPYC, Intel Xeon).", "relaxation of the sheet on the film with PET-MAD and D3, 16 runs (160 atoms): 231 to 644 s each on 4 vCPUs (AMD EPYC, Intel Xeon).", "r²SCAN+rVV10 relaxation of the stack in our DFT code, 15 runs (160 atoms): 90 to 228 s each on 16 vCPUs (AMD EPYC, Intel Xeon).", "r²SCAN+rVV10 relaxation of the stack in our DFT code, with no result as it stopped with an error, 2 runs: 203 s each on 16 vCPUs (Intel Xeon)."]}